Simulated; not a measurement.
{"formula": "CH3NH3SnCl3", "space_group": "Pm", "property": "Bader charges", "method": {"name": "r²SCAN+rVV10, with Bader's analysis of the density", "program": "our DFT code", "known_error": "In our tests on over 100 crystals, our DFT code's and VASP's mean charges of an element differed by 0.01 e in the median, and by about 0.3 e at most, in perchlorates, where our DFT code's match a calculation with all the electrons."}, "notes": ["Sites are numbered by element in the order of the structure's list, and are given only where an element's atoms differ by 0.05 e or more.", "A Bader charge is not an oxidation state: in a salt it's usually smaller, and in an alloy it also counts how the atoms share the space.", "Our own script averages the atoms' charges, and gives any maximum of the density on a bond between two like atoms of a non-metal or metalloid to those atoms.", "The values leave out spin–orbit coupling.", "The remaining notes are on the crystal's structure and ground state.", "The gap in r²SCAN+rVV10 is typically 20 to 30% too narrow, by our tests.", "With spin–orbit coupling a gap in r²SCAN+rVV10 is usually too narrow, so it needn't be nearer the real one than the gap without."], "caution": "The crystal's structure or ground state is in some doubt; see the notes after the results.", "values": {"mean_charges_e": {"N": -1.11, "H": 0.28, "Sn": 1.31, "C": 0.26, "Cl": -0.71}, "charges_of_unlike_sites_e": {"H1": 0.47, "H2": 0.09, "H3": 0.48, "H4": 0.08}, "mean_basin_volumes_Å3": {"N": 13.1, "H": 5.1, "Sn": 23.4, "C": 10.3, "Cl": 33.1}}, "structure": {"cell": {"a": 5.713, "b": 5.508, "c": 5.721, "beta": 98.62}, "sites": [["N", "1a", 0, 0, 0], ["H", "1a", -0.0405, 0, 0.8197], ["H", "1a", 0.8418, 0, 0.3081], ["H", "2c", 0.1023, 0.1515, 0.0473], ["H", "2c", 0.6823, 0.1624, 1.0657], ["Sn", "1b", 0.364, 0.5, 0.6018], ["C", "1a", 0.785, 0, 0.1182], ["Cl", "1a", 0.3388, 0, 0.5656], ["Cl", "1b", 0.3052, 0.5, 0.144], ["Cl", "1b", 0.9148, 0.5, 0.5916]], "relaxed_in": "r²SCAN+rVV10", "starting_structure": "a calculated one from the Materials Project"}, "ground_state": {"method": "r²SCAN+rVV10", "program": "our DFT code", "energy_above_hull_meV_per_atom": 44, "magnetic_order": "none"}, "notes_on_the_results": {"notes": ["The remaining notes are on the crystal's structure and ground state.", "The crystal's relaxation moved far from the starting structure."]}, "run_times": {"this_property": ["Our DFT code, r²SCAN+rVV10 single point with Bader charges (12 atoms, 200 k-points): 10 s on 16 vCPUs (Intel Xeon)."]}}